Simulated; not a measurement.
{"property": "XPS core-level shifts at a defect", "host": "4H-SiC", "formula": "SiC", "space_group": "P6_3mc", "defect": "Al on a site of Si next to F on a site of C", "symbol": "Al_Si–F_C(+2)", "charge": 2, "series": ["Core-level shifts of F in 4H-SiC", "Core-level shifts of Al in 4H-SiC", "Core-level shifts of the host's atoms around a guest on a site of Si next to F on a site of C in 4H-SiC"], "method": "Every value is calculated by DFT, and not measured, in the plane-wave PAW program VASP 6.6.1. The cell has 160 sites, on a lattice from r²SCAN in our DFT code, with one mean-value k-point, a cutoff of 410 eV and the PAW files Al_GW, C, F and Si_GW. The start is the lowest state of this charge in an earlier search of many sites, shapes and spins, in r²SCAN and HSE06. Its relaxation is in the meta-GGA r²SCAN, as a closed shell. That state's bonds, charges and core levels are used to choose at most three atoms, within 5.5 Å of the defect. On that structure, r²SCAN, the screened hybrid HSE06 and the GGA PBEsol give each one's binding energy as the difference of two total energies (ΔSCF), without and with a whole core hole. Its electron leaves the cell, the valence electrons relax, and the atoms and the other core electrons are held. The hole has no spin, and there is no spin–orbit coupling. Such an energy holds a constant of the PAW file, so only its shift is given, from a reference in the same supercell. Our own code aligns each cell with the perfect one by its far atoms' core levels, and takes out the potential of a charged defect's images, as Kumagai and Oba's point charges (Phys. Rev. B 89, 195205) in the crystal's calculated static permittivity. Bader charges are from critic2, with the smooth valence density summed in the whole density's basins, so they can differ from all-electron ones. The warm-ups start from neutral atoms' density, which in a charged cell draws a harmless warning from VASP's mixer (BRMIX).", "definitions": "A positive shift is to a higher binding energy. It's that between two peaks of one sample, with one Fermi level, in the limit of few defects. A defect that moves the Fermi level also moves all the peaks together, which isn't counted. A charged defect's own potential is counted, with no screening by free carriers or by a nearby defect of the other sign. The initial-state part is from the Kohn–Sham core level in the ground state, and the screening part is the rest, which is negative where the electrons screen the hole better than at the reference. The final state is the one that an SCF with a closed shell reached, and there are no satellites, widths or intensities. Few atoms lie beside a dilute defect, so a shift doesn't show that its peak could be seen. A small v is a vacancy.", "lab_check": "This method missed its lab check, whose mark was a mean miss of 25%. On 36 shifts of a host's atom with one or two known bonds changed, r²SCAN's mean miss was 0.63 eV, or 56% of the measured shifts' mean size (59% in HSE06 and 52% in PBEsol). Of the 34 that were measured at 0.3 eV or more, it gave 33 the right sign and 1 almost no shift, but it gave the smaller shift of Si–H in silicon the wrong sign. All are lines of O, C, Si, Ge or As, so no metal's line was checked, and none was measured at a lone defect in a bulk crystal. They are of the same bond at a surface, at an interface or in a film, where its strain, screening and charge differ. Our shift was too large in 13 of the 14 where our defect was charged (mostly O–H), and too small in 15 of the 22 where it was neutral. On 6 shifts between two forms of a guest, mostly in heavily doped or implanted samples, r²SCAN's mean miss was 2.55 eV (89%), with every sign right. Most of that miss is from two shifts in SiO₂ between forms of opposite charge, which it made about 2.5 times too large.", "known_error": "In our tests in r²SCAN, a cell about twice as large moved 35 shifts at 16 charged defects by a mean 0.02 eV (1.5% of their mean size) and at most 0.08, and 12 shifts at 6 neutral ones by a mean 0.04 eV (6%) and at most 0.15, at a deep defect in silicon. A cutoff of 600 eV with harder PAW files for the light elements moved 20 shifts by a mean 0.01 eV (0.7%). Like atoms' core levels in the perfect cells differ by up to 0.04 eV, and mostly by under 0.01, so a shift of under 0.1 eV means little. Searching 61 defects again, with three times the random moves, found a lower state at 7 of their 183 stable charges (4%).", "notes": ["In our tests on a few gas molecules, the frozen core of this PAW file for Al put two Al 2p shifts a mean 0.15 eV (12%) off all-electron ΔSCF's in PySCF."], "lines": [{"line": "F 1s", "atom": "F1", "which": "the defect's own F", "neighbours_in_r²SCAN": "2 Si at 1.89 to 2.35 Å and 1 Al at 2.02 Å", "Bader_charge_in_r²SCAN_e": -0.94, "against": "the line of F_C(+1) in the same crystal", "shift_eV": {"r²SCAN": 0.71, "HSE06": 0.73, "PBEsol": 0.62}, "agreement_between_methods": "The three methods agree on the sign. They span 0.11 eV, or 16% of their mean size.", "parts_in_r²SCAN_eV": {"initial_state": 0.96, "screening": -0.25}, "alignment_and_images_included_in_r²SCAN_eV": 0.29, "reference_sites_in_r²SCAN": [{"neighbours": "2 Si at 1.79 to 1.80 Å", "Bader_charge_e": -0.99}]}, {"line": "Al 2p", "atom": "Al2", "which": "the defect's own Al", "neighbours_in_r²SCAN": "3 C at 1.92 to 1.93 Å and 1 F at 2.02 Å", "Bader_charge_in_r²SCAN_e": 2.31, "against": "the line of Al_Si(-1) in the same crystal", "shift_eV": {"r²SCAN": 2.28, "HSE06": 2.31, "PBEsol": 2.19}, "agreement_between_methods": "The three methods agree on the sign. They span 0.12 eV, or 5% of their mean size.", "parts_in_r²SCAN_eV": {"initial_state": 2.13, "screening": 0.15}, "alignment_and_images_included_in_r²SCAN_eV": 0.98, "reference_sites_in_r²SCAN": [{"neighbours": "4 C at 1.97 to 1.98 Å", "Bader_charge_e": 2.29}]}, {"line": "C 1s", "atom": "C6", "which": "the C whose bonds the defect changes most, or one of several such, which is on or near a site of its own, 1.9 Å from the nearest part of the defect", "neighbours_in_r²SCAN": "3 Si at 1.85 to 1.88 Å and 1 Al at 1.93 Å", "Bader_charge_in_r²SCAN_e": -2.78, "against": "the line of C on the same kind of site in the perfect crystal", "shift_eV": {"r²SCAN": 0.22, "HSE06": 0.22, "PBEsol": 0.24}, "shift_from_the_mean_line_of_all_its_sites_eV": {"r²SCAN": 0.24, "HSE06": 0.24, "PBEsol": 0.26}, "agreement_between_methods": "The three methods agree on the sign. They span 0.02 eV, or 9% of their mean size.", "parts_in_r²SCAN_eV": {"initial_state": 0.22, "screening": 0.0}, "alignment_and_images_included_in_r²SCAN_eV": 0.61, "reference_sites_in_r²SCAN": [{"share": 0.5, "neighbours": "4 Si at 1.88 to 1.90 Å", "Bader_charge_e": -2.73, "shift_from_the_mean_eV": -0.03}, {"is_this_atom's": true, "share": 0.5, "neighbours": "4 Si at 1.89 Å", "Bader_charge_e": -2.73, "shift_from_the_mean_eV": 0.03}]}], "structure_in_r²SCAN": {"shape": "One F lies on a 4-fold site of C, with 2 Si at 1.89 to 2.35 Å and 1 Al at 2.02 Å. One Al lies on a 4-fold site of Si, with 3 C at 1.92 to 1.93 Å and 1 F at 2.02 Å. Those two atoms are 2.02 Å apart. The site of C that holds F is of kind 2 of 2, which has 4 Si at 1.89 Å in the perfect crystal. The site of Si that holds Al is of kind 2 of 2, which has 4 C at 1.89 to 1.90 Å in the perfect crystal.", "largest_force_eV_per_Å": 0.02, "triplet_above_the_closed_shell_at_this_structure_and_k_point_eV": 2.11, "nearest_and_most_shifted_atoms": {"columns": "atom, x, y and z (Å from the defect's middle), Bader charge (e), and initial-state shift (eV; Al 2p, C 1s, F 1s and Si 2p) from its own site in the perfect crystal, or for one of the defect's own atoms from its reference", "rows": ["F1 0.796 -0.559 -0.280 -0.94 +0.96", "Al2 -0.796 0.559 0.280 +2.31 +2.13", "Si3 0.859 -2.359 0.300 +2.78 +1.83", "C4 -2.265 -0.444 -0.447 -2.78 +0.12", "C5 -0.651 0.493 2.201 -2.78 +0.13", "C6 -0.643 2.341 -0.446 -2.78 +0.22", "Si7 2.696 0.667 0.347 +2.65 +1.76", "Si8 0.863 -0.387 -2.802 +2.67 +1.75", "C9 0.876 -2.167 2.122 -2.73 +0.92", "C10 -0.673 -3.048 -0.414 -2.73 +0.93", "C11 2.404 -3.031 -0.414 -2.72 +1.02", "Si12 -3.753 0.485 0.212 +2.73 +0.46", "Si13 -2.196 3.174 0.214 +2.72 +0.51", "Si14 -2.199 -0.391 2.761 +2.75 +0.44", "Si15 -0.661 2.273 2.761 +2.75 +0.44", "Si16 0.862 -0.383 2.762 +2.76 +0.77", "C17 2.426 0.507 2.132 -2.72 +1.11", "C18 3.946 -0.394 -0.417 -2.72 +1.18", "C19 2.427 -1.284 -2.936 -2.74 +1.10", "C20 2.399 2.278 -0.418 -2.72 +1.18", "C21 0.870 1.414 -2.935 -2.74 +1.08"]}, "references": {"Al_Si(-1)": "One Al lies on a 4-fold site of Si, with 4 C at 1.97 to 1.98 Å. The site of Si that holds Al is of kind 2 of 2, which has 4 C at 1.89 to 1.90 Å in the perfect crystal.", "F_C(+1)": "One F lies 0.86 Å from a 4-fold site of C, with 2 Si at 1.79 to 1.80 Å. The site of C that holds F is of kind 2 of 2, which has 4 Si at 1.89 Å in the perfect crystal."}, "primitive_cell_Å": ["3.0779 0.0000 0.0000", "-1.5390 2.6655 0.0000", "0.0000 0.0000 10.0772"], "supercell_matrix": [[0, 4, 0], [2, -1, -1], [-5, -2, 0]], "nearest_image_Å": 12.3}, "run_times": ["r²SCAN relaxation in VASP, with core levels and a triplet's single point, 3 runs (160 atoms): 237 to 745 s each on 16 vCPUs (AMD EPYC, Intel Xeon).", "r²SCAN relaxation of the perfect cell in VASP, with core levels and Bader charges (160 atoms): 369 s on 16 vCPUs (AMD EPYC).", "r²SCAN single point in VASP, and its Bader charges in critic2, 4 runs (160 atoms): 179 to 369 s each on 16 vCPUs (AMD EPYC).", "r²SCAN single points without a core hole and with each, in VASP, from a semilocal warm-up, 4 runs (160 atoms): 347 to 752 s each on 16 vCPUs (AMD EPYC, Intel Xeon).", "HSE06 single point without a core hole, in VASP, from a semilocal warm-up, 4 runs (160 atoms): 336 to 800 s each on 16 vCPUs (AMD EPYC, Intel Xeon).", "HSE06 single point with a core hole, in VASP, from a semilocal warm-up, 7 runs (160 atoms): 606 to 755 s each on 16 vCPUs (AMD EPYC).", "PBEsol single points without a core hole and with each, in VASP, from a semilocal warm-up, 4 runs (160 atoms): 165 to 297 s each on 16 vCPUs (AMD EPYC, Intel Xeon).", "PBEsol single point without a core hole, in VASP, from a semilocal warm-up (160 atoms): 72 s on 16 vCPUs (AMD EPYC)."]}